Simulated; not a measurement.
{"formula": "Hg2Zn2OF6", "space_group": "Fd-3m", "property": "orbital make-up of the electronic states", "method": {"name": "r²SCAN, with Löwdin's projections of the states", "program": "our DFT code", "known_error": "In our tests on 61 crystals, our DFT code and VASP agreed within 0.05 eV on a centre and 1 point on a share nine times in ten, but another choice of orbitals often changes a share by 10 to 60% of itself, and typically moves a centre by 0.1 eV, or by 0.3 for an early metal's d and 0.7 for a metal's p."}, "notes": ["Our DFT code projects the states on free atoms' orbitals, made orthogonal by Löwdin's method, and our own script averages over energy, so counts and shares are approximate.", "A shell's centre is the mean energy of the middle 80% of its filled states, over all its element's atoms, and its marks are the means around their 10% and 90% points. Its count includes its share of the bonds, so a formally empty shell has one too.", "What a shell has below the lowest energy that is counted, as in the 2s bands of N, O and F, is left out, so its count can be short.", "In our tests against measurement (in arXiv:1505.05245 and arXiv:2007.11150), r²SCAN put the d states of Zn and Cd 1.6 to 3.2 eV too high.", "Energies are from the valence-band top, and states are counted down to −12 eV, or −17 for Hg 5d and Zn 3d. A shell may have gaps between its marks, so its centre is a mean and needn't be a level. Weight in a distant band can pull a mark far out, and the centre too.", "The shares of the highest filled and the lowest empty state are means over any states that are degenerate with them. Those within 0.3 eV can differ, since a flatter band nearby can outweigh that state.", "These states are calculated without spin–orbit coupling, which would split Hg 5d.", "The remaining notes are on the crystal's structure and ground state.", "The gap of a halide in r²SCAN is typically 25 to 35% too narrow, by our tests.", "With spin–orbit coupling a gap in r²SCAN is usually too narrow, so it needn't be nearer the real one than the gap without."], "caution": "Some of these results are doubtful; see the notes after them.", "values": {"filled_shells": {"Hg 5d": {"electrons_per_atom": 9.9, "centre_eV": -4.22, "lower_mark_eV": -5.4, "upper_mark_eV": -2.1}, "Zn 3d": {"electrons_per_atom": 10.0, "centre_eV": -2.98, "lower_mark_eV": -5.0, "upper_mark_eV": -0.8}, "O 2p": {"electrons_per_atom": 5.1, "centre_eV": -2.14, "lower_mark_eV": -5.5, "upper_mark_eV": -0.2}, "F 2p": {"electrons_per_atom": 5.8, "centre_eV": -3.11, "lower_mark_eV": -5.3, "upper_mark_eV": -0.9}}, "shares_within_0.3_eV_of_the_valence_band_top_percent": {"F 2p": 39, "O 2p": 21, "Zn 3d": 20, "Hg 5d": 14, "the rest": 6}, "shares_within_0.3_eV_of_the_conduction_band_bottom_percent": {"F 2p": 8, "O 2p": 2, "Hg 5d": 1, "the rest": 89}, "shares_of_the_highest_filled_state_percent": {"F 2p": 56, "Zn 3d": 43}, "shares_of_the_lowest_empty_state_percent": {"F 2p": 5, "Hg 5d": 1, "the rest": 93}}, "structure": {"origin_choice": 2, "cell": {"a": 10.426}, "sites": [["Hg", "16c", 0, 0, 0], ["Zn", "16d", 0.5, 0.5, 0.5], ["O", "8a", 0.125, 0.125, 0.125], ["F", "48f", 0.4246, 0.125, 0.125]], "relaxed_in": "r²SCAN", "starting_structure": "a measured one from the Crystallography Open Database"}, "ground_state": {"method": "r²SCAN", "program": "our DFT code", "energy_above_hull_meV_per_atom": 0, "magnetic_order": "none"}, "notes_on_the_results": {"notes": ["The rest of the states lies in shells that aren't named, such as most elements' outer s, or in no orbital, as between the atoms. At the conduction-band bottom it is so large that the named shells are a poor description. Most metals' empty p shells aren't projected on, so their neighbours' counts and shares take in part of that weight."]}, "run_times": {"this_property": ["Our DFT code, r²SCAN single point with density of states (22 atoms, 4×4×4 k-mesh, 9×9×9 k-mesh for the density of states): 12 s on 16 vCPUs (AMD EPYC)."]}}